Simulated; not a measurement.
{"formula": "AgAlI4", "space_group": "I-4", "property": "refractive index and optical absorption", "method": {"name": "r²SCAN with spin–orbit coupling, by independent particles, with the shift that would give HSE06's gap without the coupling, and without excitons, local fields or phonons", "program": "dft", "known_error": "In our tests it missed 15 measured gaps of compounds of Tl, Pb or Bi by 0.4 eV on average, mostly too low, and eight refractive indices were 4% too high."}, "notes": ["Each transition is smeared by 0.1 eV, which limits how well an onset is placed.", "The onsets rest on HSE06's gap, which is too narrow in such halides, and leave out excitons, which lower a real edge and so take back part of that error. In our tests on five, that gap lay from 1.5 eV under the measured edge of absorption to 0.3 above it.", "The remaining notes are on the crystal's structure and ground state.", "r²SCAN+rVV10 puts Cu's and Ag's filled d levels too high, so such a compound's gap is typically 1 to 2 eV too narrow, and can close.", "With spin–orbit coupling a gap in r²SCAN+rVV10 is usually too narrow, so it needn't be nearer the real one than the gap without."], "values": {"refractive_index_at_long_wavelengths": 2.04, "electronic_permittivity": 4.17, "refractive_index_at_589_nm": 2.12, "refractive_index_at_589_nm_by_polarisation": {"across c": 2.12, "along c": 2.11}, "birefringence_at_long_wavelengths": 0.01, "birefringence_at_589_nm": 0.008, "abbe_number": 20, "onset_of_direct_absorption_at_1_per_μm_eV": 3.86, "onset_above_band_gap_eV": 0.03, "onset_of_direct_absorption_at_10_per_μm_eV": 4.41, "direct_absorption_at_589_nm_per_μm": 0, "efficiency_of_an_ideal_solar_cell_0.5_μm_thick_by_direct_absorption_percent": 0.1}, "structure": {"cell": {"a": 6.29, "c": 11.651}, "sites": [["Ag", "2a", 0, 0, 0], ["Al", "2c", 0, 0.5, 0.25], ["I", "8g", 0.2199, 0.2424, 0.3711]], "relaxed_in": "r²SCAN+rVV10", "starting_structure": "a calculated one, made by putting other elements into a structure from the Materials Project or the Crystallography Open Database and relaxing it with the learned potential PET-OMat"}, "ground_state": {"method": "r²SCAN+rVV10", "program": "dft", "energy_above_hull_meV_per_atom": 0, "magnetic_order": "none"}, "notes_on_the_results": {"notes": ["Every transition is moved up by 0.52 eV, which without the coupling would make the least direct gap 4.11 eV, as in HSE06. The coupling narrows r²SCAN's least direct gap by 0.27 eV, to 3.32 eV, which the shift makes 3.84 eV. The band gap is taken as 3.84 eV too, since the change in r²SCAN's would leave the one in HSE06 at 3.85 eV, above that direct gap.", "The polarisations' onsets lie close together: their spread, from where one reaches 1 per μm to where all do, is 0.01 eV.", "Up to 11 eV, the mean ε₂, smoothed by 0.1 eV, has a peak of 7.2 at 8.1 eV.", "Without the coupling, by the same functional and shift, absorption would reach 1 per μm at 4.12 eV, which is 0.01 eV above its band gap of 4.11 eV; the index at 589 nm would be 2.11; the Abbe number would be 20.4; a film's efficiency would be 0.0%."]}, "run_times": {"this_property": ["r²SCAN single point, 2 runs (6 atoms): 8 s (36 k-points) and 20 s (200 k-points) on 4 vCPUs (Intel Xeon).", "r²SCAN single point with band energies, 2 runs (6 atoms, 36 k-points): 14 s (bands at 18 k-points) and 27 s (bands at 62 k-points) on 4 vCPUs (Intel Xeon).", "HSE06 single point with band energies (6 atoms, 3×3×3 k-mesh, bands at 5 k-points): 16 s on 16 vCPUs (Intel Xeon).", "r²SCAN+SOC single point with band energies (6 atoms, 36 k-points, with a search for the band edges over many further k-points): 6 s on 16 vCPUs (AMD EPYC).", "r²SCAN+SOC single point with independent-particle optics (6 atoms, 4×4×4 k-mesh, 16×16×16 k-mesh for the optics, 170 bands): 7.5 min on 16 vCPUs (Intel Xeon).", "r²SCAN single point with independent-particle optics (6 atoms, 4×4×4 k-mesh, 16×16×16 k-mesh for the optics, 85 bands): 46 s on 16 vCPUs (AMD EPYC).", "r²SCAN single point with independent-particle optics (6 atoms, 75 k-points, 85 bands, k·p interpolation between the k-points): 57 s on 4 vCPUs (Intel Xeon).", "Together these used 2.4 vCPU-hours."]}}